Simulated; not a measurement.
{"formula": "Sc5Sn2Ge2", "space_group": "Cmce", "property": "optical response and colour of a metal", "method": {"name": "r²SCAN", "program": "dft", "known_error": "In our tests on 21 metals, its reflectance near 633 nm missed the measured one by 4 percentage points in the median, but by 19 to 28 in copper, TiN and AuAl₂, and in an earlier test by 38 in VN."}, "notes": ["The spectrum is that of independent particles, without local fields or spin–orbit coupling. The free electrons' damping isn't calculated, but taken as 0.1 eV. The transitions between bands are smeared by 0.1 eV, and their lifetimes, which would smooth peaks and dips, are left out.", "A reflectance is a flat surface's at normal incidence, and the colour is that of its mirror reflection in daylight. They and ε are means over polarisations. The film is free-standing and has that mean ε, and the sunlight is AM1.5G. The sphere is far smaller than the wavelength, and a value for a range is a mean over photon energy.", "The lowest plasmon is taken as the first energy at which ε₁ rises through zero with an ε₂ under 2, or under 5 if that zero is sharp. The strongest peak of energy loss can lie far higher. Over 8 eV ε₁ often grazes zero, so the plasmon can be many eV wide, and another zero could have counted. Its energy hasn't been tested against measurement."], "structure": {"cell": {"a": 14.34, "b": 7.464, "c": 7.399}, "sites": [["Sc", "4a", 0, 0, 0], ["Sc", "16g", 0.126, 0.1658, 0.334], ["Sn", "8d", 0.2106, 0, 0], ["Ge", "8f", 0, 0.1387, 0.638]], "relaxed_in": "r²SCAN", "starting_structure": "a calculated one from the Alexandria database"}, "values": {"unscreened_plasma_energy_of_free_electrons_eV": 2.46, "least_unscreened_plasma_energy_over_polarisations_eV": 1.77, "polarisation_of_plasmon_and_onset": "along c", "lowest_plasmon_eV": 15.11, "interband_onset_eV": null, "reflectance_percent": {"450 nm": 45, "550 nm": 43, "633 nm": 46, "650 nm": 46}, "permittivity_at_633_nm": {"ε1": 4.3, "ε2": 16}, "interband_ε2": {"0.5 eV": 28, "0.75 eV": 37, "1 eV": 33, "1.25 eV": 22, "1.5 eV": 18, "2 eV": 16, "3 eV": 13, "5 eV": 10}, "colour_CIELAB": {"L*": 72, "a*": 2, "b*": 0, "C*": 2}, "sunlight_absorbed_by_an_opaque_piece_percent": 50, "daylight_through_a_10_nm_film_percent": 31, "width_of_hyperbolic_range_eV": 0.0, "absorption_of_a_small_sphere_in_water_um2_per_um3": {"400 to 700 nm": 15, "700 to 1350 nm": 6.3}, "mean_interband_ε2_from_800_to_2500_nm": 28}, "ground_state": {"method": "r²SCAN", "program": "dft", "energy_above_hull_meV_per_atom": 0, "magnetic_order": "none"}, "notes_on_the_results": {"notes": ["The free electrons' plasma energy is 2.46 eV (1.8 along a, 2.4 along b and 3.0 along c). The plasmon is given for light polarised along c, where the crystal conducts best. That polarisation's ε₁ first rises through zero at 0.47 eV, but with an ε₂ of 26 that is too damped to count as a plasmon. The lowest zero that is sharp, or has little loss, is the plasmon at 15.11 eV.", "Up to 8 eV, the mean ε₂ of the transitions between bands has a local peak of 39 at 0.8 eV. For light polarised along c, the ε₂ of the transitions between bands is already over 1 at 0.3 eV, the lowest energy that is looked at, so no onset is given. A clear window, in which it stays under 1 just above the plasmon, is looked for only where the plasmon lies under 5 eV.", "At 633 nm, depending on the polarisation, it reflects 48% along a, 45% along b and 44% along c, a contrast of 5 points by the unrounded values.", "The absorption of a small sphere of it in water has no strong, clear peak between 0.5 and 5 eV, but rises to 46 μm² per μm³ by 5 eV. The sphere's plasmon needs ε₁ near −3.5 and a small ε₂.", "From 4.44 eV to 5.10 eV, ε₁ is negative for one polarisation and positive for another, and that is the widest of several such stretches. But to count as hyperbolic it has to be larger in size than ε₂ in both, and no such range is 0.05 eV wide. Within that stretch it comes nearest at 5.04 eV, where ε is −0.60 + 9.8i along a, −0.30 + 10i along b and 0.72 + 11i along c."]}, "run_times": {"this_property": ["r²SCAN single point with independent-particle optics (18 atoms, 144 k-points, 36-point k-mesh for the optics, 274 bands, k·p interpolation between the k-points): 53 s on 16 vCPUs (AMD EPYC)."]}}